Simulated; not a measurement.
{"formula": "KAg2PS4", "space_group": "I-42m", "property": "relaxed structure and ground state", "method": {"name": "PBE0", "program": "dft", "in_general": "The crystal is relaxed with density functional theory in a plane-wave PAW code, using PBE0, a hybrid functional with a quarter of exact exchange, with spin. DFT starts from a learned potential's guess (PET-MAD or PET-OMat) where that lies near the starting structure, and from the starting structure too where the guess goes far. A few collinear magnetic orders are tried wherever a moment survives, and the relaxation keeps the starting symmetry unless such an order lowers it. All this is at 0 K, for perfectly ordered crystals, without zero-point energy, spin–orbit coupling, a Hubbard U or long-range dispersion forces. Here r²SCAN relaxes each crystal first and searches its magnetic orders. PBE0 then relaxes it again on a coarser k-mesh, and its energy is corrected to the usual mesh by the change that r²SCAN shows between the two. In HSE06, where we tested it, that leaves an error of about 2 meV per atom in an insulator, and up to 20 in a metal. Where both functionals give a crystal no moments and a gap of over 0.15 eV, and r²SCAN shows that the coarser mesh displaces its structure, that is corrected in the same way."}, "structure": {"cell": {"a": 6.619, "c": 8.452}, "sites": [["K", "2a", 0, 0, 0], ["Ag", "4d", 0, 0.5, 0.25], ["P", "2b", 0, 0, 0.5], ["S", "8i", 0.1807, 0.1807, 0.3632]], "relaxed_in": "PBE0", "starting_structure": "a measured one from the Crystallography Open Database", "before_relaxation": {"space_group": "I-42m", "cell": {"a": 6.647, "c": 8.169}, "sites": [["K", "2a", 0, 0, 0], ["Ag", "4d", 0, 0.5, 0.25], ["P", "2b", 0, 0, 0.5], ["S", "8i", 0.1813, 0.1813, 0.3602]]}}, "values": {"volume_Å3_per_atom": 23.14, "density_g_per_cm3": 3.71, "formation_energy_eV_per_atom": -0.592, "band_gap_eV": 3.07, "least_direct_gap_eV": 3.76, "magnetic_order": "none"}, "measured": ["Measured at an unlisted temperature: a = 6.647 Å and c = 8.169 Å (Wu and Bensch, Journal of Solid State Chemistry, 2008; COD 1509658). The relaxed volume is 2.6% larger. In the measured cell, the relaxed fractional coordinates put every atom within 0.03 Å of its measured place."], "notes_on_the_results": {"notes": ["Relaxed KAg₂PS₄: space group I-42m, 8 atoms in the primitive cell, 23.14 Å³ per atom, 3.71 g/cm³", "Neighbours: K has 8 S (4 at 3.20 and 4 at 3.50 Å) [distorted KS₈ triangular dodecahedron]. Ag has 4 S at 2.61 Å [AgS₄, with angles of 98 and 137°]. P has 4 S at 2.05 Å. S has 1 P at 2.05 Å, 2 Ag at 2.61 Å and 2 K at 3.20 and 3.50 Å. The shortest K–Ag distance is 3.93 Å.", "Formation energy: −0.592 eV per atom, from bcc K (space group Im-3m), fcc Ag (space group Fm-3m), black P (space group Cmce; measured enthalpies start from red P or else from white P, which lies higher) and orthorhombic S₈ (space group Fddd).", "Magnetism: no moments.", "r²SCAN had relaxed the crystal to 22.67 Å³ per atom.", "Band gap (PBE0): 3.07 eV, indirect, from the zone-boundary point k = (0, 0, 1) to Γ. The least direct gap is 3.76 eV, at the zone-boundary point k = (0, 0, 1). On this structure r²SCAN's gap is 1.72 eV, and its least direct gap is 2.31 eV. Here k is in the reciprocal axes of the conventional cell."]}, "run_times": {"this_calculation": ["r²SCAN single point, 4 runs (8 atoms): from 8 s (3×3×3 k-mesh) to 31 s (192 k-points) on 4 vCPUs, summing to 91 s.", "r²SCAN relaxation (8 atoms, 75 k-points, 5 steps): 10 s on 4 vCPUs (Intel Xeon).", "PBE0 relaxation (8 atoms, 3×3×3 k-mesh, 6 steps): 14 s on 16 vCPUs (AMD EPYC).", "r²SCAN single point with band energies, 2 runs (8 atoms, 75 k-points): 6 s (bands at 19 k-points) and 16 s (bands at 59 k-points) on 4 vCPUs.", "PBE0 single point with band energies (8 atoms, 75 k-points, bands at 3 k-points): 21 s on 16 vCPUs (AMD EPYC).", "Together these used 18 vCPU-minutes."]}}